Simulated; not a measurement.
{"formula": "Cu2CdSiSe4", "space_group": "Pmn2_1", "property": "point defect", "of": {"defect": "Cu vacancy"}, "method": {"name": "DD-RSH-CAM supercell at one k-point, with the atoms held where r²SCAN left them after a search in PBEsol, and corrected for its size", "program": "VASP 6.6.1, with our DFT code for the band gap and the permittivities, and pydefect 0.10.1 for the correction", "known_error": "This sort of defect wasn't checked systematically, but donors' levels deeper than 0.1 eV were 0.4 eV from measured ones on average, and anion vacancies' 0.2 eV."}, "notes": ["Charges from +1 to −1 were calculated, in a supercell of 48 atoms whose images lie 9.5 Å apart. There, at one mean-value k-point, away from Γ, VASP relaxed six defect structures with PBEsol, and then, with r²SCAN, the best at each charge that the defect held. A relaxation stops, often at its first step in the second functional, once it is predicted to gain under 4 meV more in the first or 8 meV in the second, and that gain is counted. One that runs out of steps may have up to 50 meV left. The size correction (after Kumagai and Oba) uses a static permittivity of 10.0 to 11.0 by axis.", "A shallow level's depth isn't the hybrid's own, since the model takes its mass and permittivity from the study in r²SCAN.", "The remaining notes are on the crystal's structure and ground state.", "r²SCAN puts Cu's and Ag's filled d levels too high, so such a compound's gap is typically 0.6 to 1.1 eV too narrow, and can close."], "caution": "Some of these results are doubtful; see the notes after them.", "structure": {"cell": {"a": 8.016, "b": 6.809, "c": 6.569}, "sites": [["Cu", "4b", 0.2521, 0.1755, 0], ["Cd", "2a", 0, 0.6514, 0.0052], ["Si", "2a", 0, 0.3218, 0.5073], ["Se", "2a", 0, 0.2924, 0.1576], ["Se", "2a", 0, 0.6474, 0.6003], ["Se", "4b", 0.2277, 0.1572, 0.635]], "relaxed_in": "r²SCAN", "starting_structure": "a calculated one from the Materials Project"}, "values": {"host_band_gap_eV": 2.12, "stable_charges": [0, -1], "transition_levels": [{"charges": "0/-1", "above_valence_band_eV": 0.07, "below_conduction_band_eV": 2.06, "kind": "shallow acceptor"}]}, "ground_state": {"method": "r²SCAN", "program": "our DFT code", "energy_above_hull_meV_per_atom": 0, "magnetic_order": "none"}, "notes_on_the_results": {"notes": ["VASP then ran DD-RSH-CAM on two of the defect's structures and on the perfect cell, with the atoms held. Those are the states that were stable in r²SCAN or might become so, and the hybrid hasn't tested any other charge. The valence-band top is the perfect cell's highest level, moved by r²SCAN's step from its k-point to the true top, and the gap of 2.1 eV is DD-RSH-CAM's by our DFT code. DD-RSH-CAM's share of exact exchange falls from 100% at short range to 12% at long range, which is the inverse of the crystal's electronic permittivity, and is half way between at 0.4 Å. In our tests DD-RSH-CAM gives Cu₂O its measured gap, but makes those of CuCl, CuBr and CuI 0.5 to 0.8 eV too wide.", "As the Fermi level rises through the gap, the defect's charge goes from 0 to −1. (0/−1) is shallow: no deeper state of its hole was found, and a hydrogen-like model with a calculated band mass of 0.56 free-electron masses binds it by roughly 0.068 eV. No positive state was found to be stable in the gap.", "Counting from the valence-band top, the study from r²SCAN's energies, in HSE06's gap of 1.6 eV, has (0/−1) shallow, about 0.068 eV from the valence-band top by a hydrogen-like model.", "At a charge of −1, its 4 nearest Se (at first 2.41 to 2.44 Å away) move about 0.1 Å inwards.", "In DD-RSH-CAM some of the charge is in a band at a charge of 0, so that state is left out.", "These further numbers aren't settled. A state at a charge of 0 isn't counted, since some of the charge is in a band. If it is counted, then by DD-RSH-CAM's own states, at 0 and −1, (0/−1) lies 0.17 eV above the valence-band top. The energy of so spread a hole depends on the cell. At its one k-point, the perfect crystal's highest filled level lies 0.20 eV below the valence-band top, and the hole gains up to 0.22 eV by exchange with itself."]}, "run_times": {"this_property": ["Our DFT code, r²SCAN DFPT permittivity and Born charges with their ground state (16 atoms, 120 k-points, further k-points of its own for the field's response): 2.9 min on 16 vCPUs (AMD EPYC).", "Our DFT code, RPA@r²SCAN dielectric matrix at one q-point with its ground state (16 atoms, 2 k-points, 1,496 empty bands, 150 eV screening cutoff): 28 s on 16 vCPUs (AMD EPYC).", "Our DFT code, DD-RSH-CAM single point (16 atoms, 54 k-points): 3.9 min on 16 vCPUs (AMD EPYC).", "Our DFT code, DD-RSH-CAM's screened stand-in single point with band energies (16 atoms, 54 k-points, bands at 1 k-point): 4.4 min on 16 vCPUs (AMD EPYC).", "Our DFT code, r²SCAN single point (16 atoms, 36 k-points): 22 s on 4 vCPUs (AMD EPYC).", "Our DFT code, HSE06 single point with band energies (16 atoms, 54 k-points, bands at 1 k-point): 3.5 min on 16 vCPUs (AMD EPYC).", "Our DFT code, r²SCAN single point with band energies (16 atoms, 54 k-points, bands at 4 k-points): 33 s on 4 vCPUs (AMD EPYC).", "Our DFT code, r²SCAN DFPT Γ-point phonons, permittivity and Born charges with their ground state (16 atoms, 120 k-points, further k-points of its own for the field's response): 5.0 min on 16 vCPUs (AMD EPYC).", "pydefect, finite-size charge corrections, 6 runs: 2 s each on 4 vCPUs, summing to 12 s.", "Its runs, timed or not, include those on the perfect crystal, and the semilocal search for the defect's structures."]}}